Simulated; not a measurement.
{"formula": "CaAg2IrF8", "space_group": "P2/m", "property": "relaxed structure and formation energy", "method": {"name": "r²SCAN", "program": "Our DFT code, and our DFT code for spin–orbit coupling, in r²SCAN's locally collinear form", "known_error": "On oxides and halides in our tests, it missed measured formation enthalpies by 0.07 eV per atom and volumes by 1% on average. Its competing phases and elements may have used any of our builds. Put on one zero, their energies agreed within 0.13 meV per atom in nine of ten, but about one magnetic run in fifty ended in another state."}, "notes": ["The hull is built from a list of measured and predicted phases of these elements, in the same method. Most of those were relaxed by a learned potential and then loosely by DFT, which in a few left the potential's cell as it was.", "In our tests the cohesive energies of 22 transition metals missed by 0.4 eV per atom on average, and a compound carries its elements' errors in proportion.", "The states at the Fermi level are averaged over about 0.1 eV.", "A label such as F1 counts that element's sites, in the structure's order.", "The formation energy is relative to fcc Ag, fcc Ca, fcc Ir and F₂ molecules.", "Our list of phases has no other structure of this formula, so none was compared.", "Without a U, r²SCAN can turn an insulating oxide or halide with moments into a metal.", "The magnetic orders were compared without spin–orbit coupling, which is strong on Ir, and can change which is lowest.", "r²SCAN can give a metal moments that are too large, or that the real one lacks, and can choose the wrong order."], "caution": "Some of these results are doubtful; see the notes after them.", "structure": {"cell": {"a": 4.174, "b": 7.189, "c": 5.612, "beta": 96.53}, "sites": [["Ag", "2i", 0, 0.2502, 0], ["Ca", "1g", 0.5, 0, 0.5], ["Ir", "1h", 0.5, 0.5, 0.5], ["F", "2m", 0.0252, 0, 0.2651], ["F", "2n", 0.1004, 0.5, 0.2867], ["F", "4o", 0.4205, 0.2855, 0.7083]], "relaxed_in": "r²SCAN", "before_relaxation": {"source": "a calculated one from the Alexandria database", "space_group": "P2/m", "cell": {"a": 4.636, "b": 7.117, "c": 5.697, "beta": 95.18}, "sites": [["Ag", "2i", 0, 0.2519, 0], ["Ca", "1g", 0.5, 0, 0.5], ["Ir", "1h", 0.5, 0.5, 0.5], ["F", "2m", 0.1, 0, 0.2573], ["F", "2n", 0.1468, 0.5, 0.2818], ["F", "4o", 0.3815, 0.2842, 0.6966]]}}, "values": {"formation_energy_eV_per_atom": -2.123, "energy_above_hull_meV_per_atom": 54, "cohesive_energy_eV_per_atom": 3.95, "band_gap_eV": 0.0, "states_at_fermi_level_per_eV_per_atom": 0.31, "unenhanced_sommerfeld_coefficient_mJ_per_K2_per_mol_of_atoms": 0.74, "density_g_per_cm3": 5.96, "volume_Å3_per_atom": 13.94, "magnetic_order": "ferromagnetic", "kind_of_order_is_decided_in_this_method": false, "net_moment_μB_per_formula_unit": 1.0, "formation_energy_with_spin_orbit_eV_per_atom": -2.143, "band_gap_with_spin_orbit_eV": 0.0, "states_at_fermi_level_with_spin_orbit_per_eV_per_atom": 0.19, "dimensions_of_bonding": 3, "is_polar": false, "nearest_neighbours_Å": {"Ir–F": 1.94, "Ca–F": 2.25, "Ag–F": 2.33}, "neighbours": {"Ag": "8 F at 2.33 to 2.77 Å [distorted AgF₈ cube]", "Ca": "8 F (2 at 2.25, 4 at 2.40 and 2 at 2.68 Å)", "Ir": "6 F (2 at 1.94 and 4 at 1.99 Å) [IrF₆ octahedron, angles 78 to 102°]", "F1": "2 Ca at 2.25 and 2.68 Å and 2 Ag at 2.33 Å", "F2": "1 Ir at 1.94 Å and 2 Ag at 2.42 Å", "F3": "1 Ir at 1.99 Å, 1 Ca at 2.40 Å and 2 Ag at 2.55 and 2.77 Å"}, "shortest_distances_of_other_pairs_Å": {"Ag–Ag": 3.59, "Ca–Ir": 3.59, "Ag–Ir": 3.76, "Ag–Ca": 3.76}, "lowest_mixture_of_other_formulas": [{"formula": "Ag2IrF6", "space_group": "P4_2/mnm", "share_of_atoms": 0.75, "formation_energy_eV_per_atom": -1.488, "structure_is_from": "OQMD"}, {"formula": "CaF2", "space_group": "Fm-3m", "share_of_atoms": 0.25, "formation_energy_eV_per_atom": -4.245, "structure_is_from": "the Materials Project"}], "energy_above_that_mixture_meV_per_atom": 54}, "notes_on_the_results": {"notes": ["DFT reaches this structure both by itself and after a learned potential has taken the relaxation's first steps. No distortion of lower symmetry was looked for, except any that an order of spins or orbitals brings, so the crystal may be unstable against one.", "The values with spin–orbit coupling rest on a further run, with no atom moved and the spins started along c. All the others leave it out. In our tests on six compounds, our DFT code and VASP differed by 0.01 eV per atom on average in the coupling's effect on the formation energy. The states vary steeply with energy near the Fermi level, so their average can be far from the density at that level itself.", "Through its 8 F, Ag shares edges with 4 Ag, 4 Ca and 2 Ir, and corners with 2 Ir. Through its 8 F, Ca shares edges with 8 Ag, 2 Ca and 2 Ir. Through its 6 F, Ir shares edges with 4 Ag and 2 Ca, and corners with 4 Ag.", "The magnetic order is undecided, since the lowest states are too close to rank with confidence.", "Its Fermi level lies about 0.4 eV below a gap of about 2.1 eV, with 1 hole between them for every 12 atoms.", "Spin–orbit coupling takes its largest spin moment from 0.37 to 0.04 μB.", "With spin–orbit coupling, Ir's spin density can point many ways within each atom, and r²SCAN has no unique form for that. The run with it takes the locally collinear form, which follows the spin's direction at each point. The gap and Ir's spin can depend strongly on that choice, and on the code. The projected form, which is our DFT code's default and takes only the spin along one axis, tends to give narrower gaps, and the multicollinear form wider ones. None is known to be the most accurate. We haven't tested this form's energies or densities of states against another code."]}, "run_times": {"relaxation_and_ground_state": ["The learned potential PET-MAD, first guess at the structure, which DFT may not use (12 atoms): 18 s on 4 vCPUs (AMD EPYC).", "Our DFT code, r²SCAN single point, 3 runs (12 atoms): from 11 s (160 k-points, light settings) to 14 s (48 k-points, spin-polarised) on 4 vCPUs, summing to 38 s.", "Our DFT code, r²SCAN single point, 23 runs (spin-polarised): from 7 s (12 atoms, 160 k-points, light settings) to 71 s (24 atoms, 288 k-points) on 16 vCPUs, summing to 7.4 min.", "Our DFT code, r²SCAN relaxation, 7 runs (spin-polarised): from 9 s (12 atoms, 90 k-points, 2 steps) to 87 s (24 atoms, 120 k-points, 6 steps) on 16 vCPUs (AMD EPYC), summing to 4.0 min.", "Our DFT code, r²SCAN single point with band energies, 2 runs (12 atoms, 576 k-points, spin-polarised): 21 s (bands at 30 k-points) and 30 s (bands at 400 k-points) on 16 vCPUs (AMD EPYC).", "Our DFT code, r²SCAN single point (12 atoms, 126 k-points, with the density of states on a finer mesh, spin-polarised): 3.0 min on 4 vCPUs (Intel Xeon).", "Our DFT code, r²SCAN+SOC single point (12 atoms, 126 k-points, with the density of states on a finer mesh): 16 min on 4 vCPUs (Intel Xeon).", "Together these used 4.6 vCPU-hours."]}}